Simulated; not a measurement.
{"formula": "Ba4SbPCl2", "space_group": "P2/m", "property": "Bader charges", "method": {"name": "r²SCAN+rVV10, with Bader's analysis of the density", "program": "our DFT code", "known_error": "In our tests on over 100 crystals, our DFT code's and VASP's mean charges of an element differed by 0.01 e in the median, and by about 0.3 e at most, in perchlorates, where our DFT code's match a calculation with all the electrons."}, "notes": ["A Bader charge is not an oxidation state: in a salt it's usually smaller, and in an alloy it also counts how the atoms share the space.", "Our own script averages the atoms' charges, and gives any maximum of the density on a bond between two like atoms of a non-metal or metalloid to those atoms.", "The values leave out spin–orbit coupling.", "The remaining notes are on the crystal's structure and ground state.", "Without spin–orbit coupling, a narrow gap in r²SCAN+rVV10 of a compound of Sb, Te, Hg or Tl can be too wide as well as too narrow."], "values": {"mean_charges_e": {"Ba": 1.37, "Sb": -1.8, "P": -1.91, "Cl": -0.89}, "mean_basin_volumes_Å3": {"Ba": 30.5, "Sb": 55.2, "P": 45.3, "Cl": 36.9}}, "structure": {"cell": {"a": 7.905, "b": 4.801, "c": 8.346, "beta": 110.68}, "sites": [["Ba", "2m", 0.2343, 0, 0.7341], ["Ba", "2n", 0.239, 0.5, 0.2604], ["Sb", "1a", 0, 0, 0], ["P", "1f", 0, 0.5, 0.5], ["Cl", "1e", 0.5, 0.5, 0], ["Cl", "1g", 0.5, 0, 0.5]], "relaxed_in": "r²SCAN+rVV10", "starting_structure": "a calculated one from the Alexandria database"}, "ground_state": {"method": "r²SCAN+rVV10", "program": "our DFT code", "energy_above_hull_meV_per_atom": 55, "magnetic_order": "none"}, "run_times": {"this_property": ["Our DFT code, r²SCAN+rVV10 single point with Bader charges (8 atoms, 140 k-points): 45 s on 4 vCPUs (Intel Xeon)."]}}